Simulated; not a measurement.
{"formula": "CaF2", "space_group": "Pnma", "property": "point defect", "of": {"defect": "Mg on Ca's site"}, "method": {"name": "r²SCAN supercell at one k-point, searched from several starting structures in PBEsol, relaxed in VASP, given its energies by single points in our DFT code, corrected for its size, and set against HSE06's band edges", "program": "VASP 6.6.1 for the supercells' structures, with our DFT code for their energies, our DFT code for the band edges and the permittivity, and pydefect 0.10.1 for the correction", "known_error": "This sort of defect wasn't checked systematically, but donors' levels deeper than 0.1 eV were 0.4 eV from measured ones on average, and anion vacancies' 0.6 eV, and localised holes were up to 0.8 eV too deep; formation energies were 0.5 eV off for Schottky and Frenkel pairs, nearly all in halides, and a like calculation of neutral oxygen vacancies was 0.8 eV off. All those tests but the oxygen vacancies' had VASP's energies for the supercells, and not our DFT code's. The cells weren't relaxed again in our DFT code, which would usually change the energies only slightly. A capture's relaxation and emission peak are more sensitive to that."}, "notes": ["Charges from +2 to −2 were calculated, in a supercell of 72 atoms whose images lie 9.8 Å apart. There, at one mean-value k-point, away from Γ, VASP relaxed 18 defect structures with PBEsol, and then, with r²SCAN, the best at each charge that the defect held. A relaxation stops, often at its first step in the second functional, once it is predicted to gain under 4 meV more in the first or 8 meV in the second, and that gain is counted. One that runs out of steps may have up to 50 meV left. The size correction (after Kumagai and Oba) uses a static permittivity of 10.0 to 11.6 by axis.", "The remaining notes are on the crystal's structure and ground state.", "A real form can lie above another if it is made at high pressure or temperature. DFT can also misrank two forms, as r²SCAN puts rutile above anatase, and hcp Co above bcc.", "The gap of a halide in r²SCAN is typically 25 to 35% too narrow, by our tests."], "caution": "Some of these results are doubtful; see the notes after them.", "values": {"host_band_gap_eV": 10.02, "stable_charges": [1, 0, -2], "further_charges_may_be_stable": true, "transition_levels": [{"charges": "+1/0", "above_valence_band_eV": 2.19, "below_conduction_band_eV": 7.83, "kind": "hole localised at the defect"}, {"charges": "0/-2", "above_valence_band_eV": 9.2, "below_conduction_band_eV": 0.82}], "formation_energy_with_fermi_level_at_valence_band_top_eV": {"+1": -1.38, "0": 0.81, "-1": 10.01, "-2": 19.21}, "formation_energy_with_fermi_level_in_mid_gap_eV": 0.81, "growth_for_these_energies": {"favours_the_defect": "most", "chemical_potentials_from_elements_at_0_K_eV": {"Mg": 0.0, "Ca": -1.12}, "in_equilibrium_with": ["solid MgF₂ from the Materials Project"]}, "unpaired_electrons": {"+1": 1, "0": 0, "-2": 0}, "capture_of_a_carrier": {"charge_before": 1, "captures": "electron", "zero_phonon_line_eV": 7.83, "relaxation_energy_eV": 2.85, "mean_phonon_energy_meV": 53, "huang_rhys_factor": 53.2, "classical_barrier_to_nonradiative_capture_eV": 2.18, "emission_peak_if_radiative_eV": 4.99, "emission_width_at_300_K_eV": 1.04}}, "structure": {"cell": {"a": 5.927, "b": 3.563, "c": 6.972}, "sites": [["Ca", "4c", 0.2492, 0.25, 0.111], ["F", "4c", 0.3573, 0.25, 0.426], ["F", "4c", 0.479, 0.25, 0.8355]], "relaxed_in": "r²SCAN", "starting_structure": "a calculated one from the Materials Project"}, "ground_state": {"method": "r²SCAN", "program": "our DFT code", "energy_above_hull_meV_per_atom": 35, "magnetic_order": "none"}, "notes_on_the_results": {"notes": ["Aligned by the mean electrostatic potential, HSE06's valence-band top lies 1.04 eV below r²SCAN's, and its conduction-band bottom 0.25 eV above r²SCAN's, whose gap is 8.73 eV with the supercell's settings. Unless it is said below, a deep level stays put while those edges move, so its depth changes by that edge's shift.", "The formation energies and levels are from single points in our DFT code with r²SCAN, at the same k-point, on the structures that VASP relaxed: the perfect cell's and the defect's at charges of +2, 0, −1 and −2, and also as the trapped hole distorts it. The elements' energies are our DFT code's too, as the chemical potentials are. The structures, the spins, the orbitals that decide which states count and the relaxation that follows a capture are VASP's. So are r²SCAN's own gap and band edges above, and the energy by which the perfect crystal traps a carrier, which therefore compares only roughly with the energies here.", "At the level (+1/0) the hole is localised on a pair of F that were 2.56 Å apart. Its energy is taken from the orbital that it empties, in the distorted cell with that orbital filled, since r²SCAN would spread it out, and moves with the valence-band top from r²SCAN to HSE06. The level (0/−2) takes more than one electron at once, but there the charge −1 lies 0.00 eV higher, so near that a negative U isn't shown.", "At a charge of 0, it has 7 F at 2.06 to 2.28 Å, where Ca had 9 F at 2.29 to 2.73 Å (of which 2 F are now 3.07 Å away). At a charge of −2, it has 4 F at 2.03 to 2.21 Å, where Ca had 9 F at 2.29 to 2.73 Å (of which 5 F are now 3.17 to 3.31 Å away), and lies 0.6 Å off the site, and one Ca atom has moved 0.7 Å towards the defect's site. At a charge of +1 the defect has the localised hole. It is shared by two F, which close from 2.56 to 1.96 Å and hold 54% and 42% of its orbital.", "At a charge of +1 the defect can capture an electron from the conduction-band bottom, which frees 7.83 eV. The atoms then move, by 5.1 amu^½ Å in mass-weighted distance, and give 2.85 eV to phonons, so the emission peaks at 4.99 eV. Of that relaxation, 0.67 eV is the correction for the cell's size, mostly for the ions' polarisation beyond it. The motion and its forces are only those within the cell. By the forces that set off that motion, the phonons' mean energy is 53 meV, and so the Huang–Rhys factor is 53. That makes the band 0.92 eV wide at half its height in the cold, and 1.04 eV at 300 K. The two states' parabolas cross 2.2 eV up, which is the classical barrier to capture without light. Any error in HSE06's gap passes into these energies. Stiff modes rule the phonons' mean energy, so the Huang–Rhys factor is a lower bound. The electron is taken from its band's edge, though by this method it first traps itself in this crystal, by 0.62 eV, which would lower the zero-phonon line by as much. In our tests in GaN, this method's emission peaks were 0.15 to 0.9 eV too low.", "By this method a hole also traps itself in the perfect crystal, by 1.85 eV, so no more than the rest of its depth binds it to the defect.", "With the Fermi level at the valence-band top, the formation energy is −0.10 eV at a charge of +2. By these runs that charge is never stable, and in a larger cell the defect may not keep it.", "F₂ is taken as no richer than at 1000 K and 1 bar, and all else is at 0 K. With the Fermi level less than 1.38 eV above the valence-band top, or less than 0.42 eV below the conduction-band bottom, its energy is below zero, so it would form until it had pushed the Fermi level back.", "By this method, but for the move of the conduction-band bottom to HSE06's, the last electron at a charge of −2 is bound hardly more deeply, if at all, than one that traps itself in the perfect crystal, which gains 0.62 eV with its self-interaction avoided. So it may belong or pass to the host, and that charge may not be stable. An electron that might trap itself beside it wasn't sought. This Mg has its usual valence at a charge of 0, so at −2 the last electrons may be trapped on the host's atoms beside it. Only the nearest neighbours are listed, so longer bonds may be left out. HSE06 often makes so wide a gap too narrow, by a few tenths of an eV or, in the widest, by over 2 eV, so levels may lie further from one edge or both than is given, and one just inside the true gap may be missed. The edges' error also passes into the formation energies of charged states, and of those with a shallow or localised carrier.", "The remaining notes are on the crystal's structure and ground state.", "The crystal lies 35 meV per atom above another structure of this formula, a measured one (COD 2300449) in space group Fm-3m."]}, "run_times": {"this_property": ["Our DFT code, r²SCAN single point, 7 runs: from 6 s (12 atoms, 60 k-points) to 42 s (72 atoms, 1 k-point, spin-polarised, charged cell) on 4 vCPUs, summing to 2.4 min.", "Our DFT code, HSE06 single point (12 atoms, 32 k-points): 14 s on 16 vCPUs (AMD EPYC).", "Our DFT code, r²SCAN single point with band energies, 2 runs (12 atoms, 160 k-points): 9 s (bands at 4 k-points) and 10 s (bands at 16 k-points) on 4 vCPUs.", "Our DFT code, r²SCAN DFPT Γ-point phonons, permittivity and Born charges with their ground state (12 atoms, 60 k-points, further k-points of its own for the field's response): 15 s on 16 vCPUs (AMD EPYC).", "pydefect, finite-size charge corrections, 26 runs: 2 to 7 s each on 4 vCPUs, summing to 73 s.", "Its runs, timed or not, include those on the perfect crystal, and any on an element, but not those behind its hull of competing phases."]}}